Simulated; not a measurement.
{"formula": "TlInSnBr4", "space_group": "Cmcm", "property": "relaxed structure and formation energy", "method": {"name": "r²SCAN+rVV10", "program": "our DFT code"}, "notes": ["A learned potential took the relaxation's first steps, and DFT finished it. No distortion of lower symmetry was looked for, except any that an order of spins or orbitals brings, so the crystal may be unstable against one.", "The values with spin–orbit coupling rest on a further run, with no atom moved. All the others leave it out. In our tests on six compounds, our DFT code and VASP differed by 0.01 eV per atom on average in the coupling's effect on the formation energy.", "The hull is built from a list of measured and predicted phases of these elements, in the same method. Most of those were relaxed by a learned potential and then loosely by DFT, which in a few left the potential's cell as it was.", "Without spin–orbit coupling, which lowers free atoms of Tl, Pb, Bi and Po, the cohesive energy is too high.", "A label such as Br1 counts that element's sites, in the structure's order.", "The formation energy is relative to hcp Tl, fcc In, grey Sn and solid Br₂.", "Our list of phases has no other structure of this formula, so none was compared.", "Without spin–orbit coupling, the gap in r²SCAN+rVV10 of a halide of Tl or Pb is typically about 10% too narrow.", "With spin–orbit coupling a gap in r²SCAN+rVV10 is usually too narrow, so it needn't be nearer the real one than the gap without."], "values": {"formation_energy_eV_per_atom": -0.741, "energy_above_hull_meV_per_atom": 123, "cohesive_energy_eV_per_atom": 2.8, "band_gap_eV": 1.12, "gap_is_direct": false, "least_direct_gap_eV": 1.13, "density_g_per_cm3": 4.76, "volume_Å3_per_atom": 37.72, "magnetic_order": "none", "formation_energy_with_spin_orbit_eV_per_atom": -0.708, "band_gap_with_spin_orbit_eV": 0.94, "least_direct_gap_with_spin_orbit_eV": 0.94, "dimensions_of_bonding": 3, "is_polar": false, "nearest_neighbours_Å": {"Sn–Br": 2.85, "In–Br": 2.86, "Tl–Br": 3.08}, "neighbours": {"Tl": "5 Br (1 at 3.08 and 4 at 3.53 Å) [4 more Br at 4.13 to 4.14 Å]", "In": "1 Br at 2.86 Å [4 more Br at 3.66 Å]", "Sn": "6 Br (1 at 2.85, 4 at 2.86 and 1 at 2.98 Å) [SnBr₆ octahedron]", "Br1": "1 In at 2.86 Å and 1 Sn at 2.98 Å (In–Br–Sn 180°)", "Br2": "1 Sn at 2.85 Å and 1 Tl at 3.08 Å (Sn–Br–Tl 180°)", "Br3": "2 Sn at 2.86 Å (180° apart) and 2 Tl at 3.53 Å"}, "lowest_mixture_of_other_formulas": [{"formula": "TlInBr3", "space_group": "P-3", "share_of_atoms": 0.571, "formation_energy_eV_per_atom": -0.956, "structure_is_by_analogy": true}, {"formula": "TlSn2Br5", "space_group": "I4/mcm", "share_of_atoms": 0.229, "formation_energy_eV_per_atom": -0.884, "structure_is_from": "the Materials Project"}, {"formula": "InBr3", "space_group": "C2/m", "share_of_atoms": 0.114, "formation_energy_eV_per_atom": -1.007, "structure_is_from": "the Materials Project"}, {"formula": "Sn", "share_of_atoms": 0.086}], "energy_above_that_mixture_meV_per_atom": 123}, "structure": {"cell": {"a": 8.075, "b": 16.119, "c": 8.116}, "sites": [["Tl", "4c", 0, 0.1217, 0.25], ["In", "4c", 0, 0.3911, 0.25], ["Sn", "4c", 0, 0.7537, 0.25], ["Br", "4c", 0, 0.5688, 0.25], ["Br", "4c", 0, 0.9303, 0.25], ["Br", "8d", 0.25, 0.25, 0]], "relaxed_in": "r²SCAN+rVV10", "before_relaxation": {"source": "a calculated one from the Alexandria database", "space_group": "Cmcm", "cell": {"a": 8.272, "b": 16.381, "c": 8.296}, "sites": [["Tl", "4c", 0, 0.1182, 0.25], ["In", "4c", 0, 0.3914, 0.25], ["Sn", "4c", 0, 0.7523, 0.25], ["Br", "4c", 0, 0.5693, 0.25], ["Br", "4c", 0, 0.9286, 0.25], ["Br", "8d", 0.25, 0.25, 0]]}}, "notes_on_the_results": {"notes": ["Through its 5 Br, Tl shares edges with 4 Sn, and corners with 4 Tl (Tl–Br–Tl 180°) and 1 Sn. Through its 6 Br, Sn shares edges with 4 Tl, and corners with 1 Tl and 4 Sn (Sn–Br–Sn 180°). That count leaves out In.", "No moments survive from a start with parallel spins.", "The band gap is indirect, from the zone-boundary point k = (0, 1, 0) to Γ. The least direct gap lies at Γ. Here k is in the reciprocal axes of the conventional cell."], "on_the_method": {"known_error": "On compounds with a large volume per atom in our tests, it missed measured formation enthalpies by 0.06 eV per atom and volumes by 1.7% on average. Its competing phases and elements may have used any of our builds. Put on one zero, their energies agreed within 0.13 meV per atom in nine of ten, but about one magnetic run in fifty ended in another state."}}, "run_times": {"relaxation_and_ground_state": ["The learned potential PET-MAD, first guess at the structure, which DFT may not use (14 atoms): 7 s on 4 vCPUs (AMD EPYC).", "Our DFT code, r²SCAN+rVV10 single point, 2 runs (14 atoms, 3×3×3 k-mesh): 10 s and 23 s (spin-polarised) on 4 vCPUs (Intel Xeon).", "Our DFT code, r²SCAN+rVV10 relaxation, 2 runs (14 atoms): 18 s (3×3×3 k-mesh, 8 steps) and 33 s (90 k-points, 3 steps) on 16 vCPUs (Intel Xeon).", "Our DFT code, r²SCAN+rVV10 single point with band energies (14 atoms, 3×3×3 k-mesh, bands at 35 k-points): 14 s on 16 vCPUs (Intel Xeon).", "Our DFT code, r²SCAN+rVV10 single point with band energies, 3 runs (14 atoms, 3×3×3 k-mesh): from 15 s (bands at 10 k-points) to 20 s (bands at 14 k-points) on 4 vCPUs (Intel Xeon), summing to 52 s.", "Our DFT code, r²SCAN+rVV10+SOC single point with band energies, 2 runs (14 atoms, 3×3×3 k-mesh): 22 s (bands at 9 k-points) and 25 s (with a search for the band edges over many further k-points) on 16 vCPUs (Intel Xeon).", "Together these used 36 vCPU-minutes."]}}